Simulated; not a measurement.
{"formula": "LiSr2AtO6", "space_group": "C2/m", "property": "refractive index and optical absorption", "method": {"name": "r²SCAN by independent particles, moved to HSE06's gap, without excitons, local fields, phonons or spin–orbit coupling", "program": "dft", "known_error": "In our tests on 54 crystals with direct gaps over 1.2 eV, it missed the refractive index measured below the gap by 3% on average, while Abbe numbers were about a quarter too high, and absorption near the edge was often only half the measured."}, "notes": ["If p, d or f levels of At form a band edge, spin–orbit coupling mixes them, which can brighten a weak or forbidden transition, though not one that parity forbids.", "The onsets share the error of HSE06's gap. In our tests on 150 semiconductors to which it gave 1 to 4 eV, HSE06 missed the measured gap by 0.3 eV on average, and was up to about 1 eV too narrow in ionic ones.", "The remaining notes are on the crystal's structure and ground state.", "Nearly all the compounds of At from which the hull is built are copies of like elements' compounds, so a missing competing phase is likelier than usual.", "Spin–orbit coupling, left out unless a result names it, is strong in At. In our r²SCAN tests it raised four astatides' formation energies by 0.2 eV per At atom, lowered KAtF₄'s by as much, and narrowed the astatides' gaps by up to 0.9 eV.", "The gap in r²SCAN is typically 20 to 30% too narrow, by our tests."], "caution": "Some of these results are doubtful; see the notes after them.", "structure": {"cell": {"a": 9.92, "b": 5.703, "c": 5.793, "beta": 125.48}, "sites": [["Li", "2a", 0, 0, 0], ["Sr", "4i", 0.2507, 0, 0.7451], ["At", "2d", 0, 0.5, 0.5], ["O", "4i", 0.2597, 0, 0.1898], ["O", "8j", 0.0379, 0.2558, 0.2993]], "relaxed_in": "r²SCAN", "starting_structure": "a guess, made by putting other elements into another crystal's structure, with its cell estimated from like compounds, by learned potentials and a fit to DFT's volumes"}, "values": {"refractive_index_at_long_wavelengths": 1.97, "electronic_permittivity": 3.87, "refractive_index_at_589_nm": 2.03, "refractive_index_at_589_nm_by_polarisation": {"at 50° from c": 2.02, "along b": 2.03, "at 14° from a": 2.05}, "birefringence_at_long_wavelengths": 0.018, "birefringence_at_589_nm": 0.022, "abbe_number": 17, "onset_of_direct_absorption_at_1_per_μm_eV": 3.21, "onset_above_band_gap_eV": 0.41, "onset_of_direct_absorption_at_10_per_μm_eV": 3.61, "direct_absorption_at_589_nm_per_μm": 0, "efficiency_of_an_ideal_solar_cell_0.5_μm_thick_by_direct_absorption_percent": 2.5}, "ground_state": {"method": "r²SCAN", "program": "dft", "energy_above_hull_meV_per_atom": 0, "magnetic_order": "none"}, "notes_on_the_results": {"notes": ["Every transition is moved up by 1.05 eV, which makes the least direct gap 2.82 eV, as in HSE06. The band gap in HSE06 is 2.80 eV, and without phonons nothing is absorbed between the two.", "The transition across r²SCAN's least direct gap, at Γ, is forbidden or nearly so: its Kane energy 2|p|²/m is under 0.01 eV. The first transition at that point whose mean Kane energy is 1 eV or more lies 0.63 eV higher.", "Direct absorption that is under 1 per μm, but can still matter in a thick piece, begins at the least direct gap of 2.82 eV.", "The polarisations' onsets lie close together: their spread, from where one reaches 1 per μm to where all do, is 0.03 eV.", "Up to 10 eV, the mean ε₂, smoothed by 0.1 eV, has peaks of 2.7 at 4.4 eV and 8.3 at 8.7 eV.", "Sunlight (AM1.5G) offers 3.1 mA/cm² above the band gap of 2.80 eV, of which a film 500 nm thick on a mirror, with no reflection at its front, absorbs 1.1. With only the radiative loss of a perfect absorber with that gap, a film's efficiency would be 2.5%.", "Spin–orbit coupling, which is left out, widens the least direct gap by 0.06 eV, and may move the onsets by as much.", "The remaining notes are on the crystal's structure and ground state.", "The crystal's relaxation began in space group P-1 with 10 atoms in the primitive cell, and ended within 0.03 Å of the higher symmetry of space group C2/m."]}, "run_times": {"this_property": ["HSE06 single point (10 atoms, 4×4×4 k-mesh): 14 s on 16 vCPUs (Intel Xeon).", "r²SCAN single point with independent-particle optics, 2 runs (10 atoms, 5×5×5 k-mesh): 32 s (1 k-point for the optics, 25 empty bands) and 7.8 min (40 empty bands, k·p interpolation between the k-points) on 4 vCPUs (Intel Xeon).", "Together these used 37 vCPU-minutes."]}}